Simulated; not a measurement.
{"formula": "PdH2S4O14", "space_group": "P2_1/c", "property": "effective masses", "method": {"name": "r²SCAN+rVV10 without spin–orbit coupling or phonons, as the bare bands' conductivity masses, averaged over each edge's carriers at 300 K", "program": "The DFT code and BoltzTraP2 26.3.1", "known_error": "We have no test on magnets or on bands as narrow as its electrons' and holes', whose masses depend strongly on the functional, and whose real carriers often hop as small polarons."}, "notes": ["The layers lie in the bc plane.", "A carrier's mass is the harmonic mean over directions.", "The distance to the next band is the least at one k-point, among the states within 0.1 eV of the edge.", "A density-of-states mass is that of one band with both spins which would hold as many carriers.", "The moments are held in their order, which a real crystal may have lost at 300 K. Another order, even of nearly the same energy, can halve or double a heavy mass.", "Values are capped at 50 mₑ. A heavier mass is only rough, and the interpolation's noise can make it far too light.", "Coordinates of k are in the reciprocal axes of the conventional cell.", "The remaining notes are on the crystal's structure and ground state.", "Without a U, the gap in r²SCAN+rVV10 of a compound with moments on an open d shell can be several times too narrow.", "r²SCAN+rVV10 can choose the wrong magnetic order, or give one to a crystal that really has none."], "caution": "Some of these results are doubtful; see the notes after them.", "values": {"electron_mass_mₑ": 45, "electron_masses_by_direction_mₑ": {"at 15° from c": 31, "along b": 42, "at 15° from the normal to the bc plane": "over 50"}, "electron_mass_within_layers_mₑ": 36, "electron_density_of_states_mass_mₑ": 16, "effective_density_of_conduction_states_at_300_K_per_cm3": 1.6e+21, "conduction_bottom_at": "zone-boundary point k = (0.5, 0.5, −0.5)", "distance_to_the_next_conduction_band_of_its_spin_eV": 0.0, "distance_to_the_conduction_bottom_of_the_other_spin_eV": 3.15, "hole_mass_mₑ": 4.0, "hole_masses_by_direction_mₑ": {"along c": 2.0, "along b": 3.9, "normal to the bc plane": "over 50"}, "hole_mass_within_layers_mₑ": 2.7, "hole_density_of_states_mass_mₑ": 2.9, "effective_density_of_valence_states_at_300_K_per_cm3": 1.2e+20, "valence_top_at": "Γ", "distance_to_the_next_valence_band_of_its_spin_eV": 0.1, "distance_to_the_valence_top_of_the_other_spin_eV": 0.67}, "structure": {"cell": {"a": 9.184, "b": 6.803, "c": 9.066, "beta": 116.98}, "sites": [["Pd", "2a", 0, 0, 0], ["H", "4e", 0.4693, 0.2132, 0.5598], ["S", "4e", 0.2035, 0.6818, 0.8843], ["S", "4e", 0.274, 0.1355, 0.6145], ["O", "4e", 0.0686, 0.6873, 0.7188], ["O", "4e", 0.1457, 0.0033, 0.4651], ["O", "4e", 0.1667, 0.2375, 0.1479], ["O", "4e", 0.208, 0.6475, 0.4822], ["O", "4e", 0.3559, 0.2401, 0.0339], ["O", "4e", 0.3595, 0.6226, 0.898], ["O", "4e", 0.3842, 0.0133, 0.7437]], "relaxed_in": "r²SCAN+rVV10", "starting_structure": "a calculated one from the Materials Project"}, "ground_state": {"method": "r²SCAN+rVV10", "program": "dft", "energy_above_hull_meV_per_atom": 0, "magnetic_order": "ferromagnetic", "kind_of_order_is_decided_in_this_method": false}, "notes_on_the_results": {"notes": ["Electrons, whose edge lies at the zone-boundary point k = (0.5, 0.5, −0.5): 30.7 mₑ at 15° from c, 41.8 along b and 99 at 15° from the normal to the bc plane, with a harmonic mean of 45.0. Within the layers the mass runs from 32.0 mₑ along c to 41.8 along b, with a harmonic mean of 36.3. Their density-of-states mass, that of one band with both spins which would hold as many carriers as all their valleys do, is 15.7 mₑ. Two bands of one spin meet at the edge, to within 5 meV. The other spin's edge lies about 3.15 eV higher.", "Holes, whose edge lies at Γ: 2.05 mₑ along c, 3.88 along b and 92 normal to the bc plane, with a harmonic mean of 3.97. Within the layers the mass runs from 2.05 mₑ along c to 3.88 along b, with a harmonic mean of 2.69. Their density-of-states mass, that of one band with both spins which would hold as many carriers as all their valleys do, is 2.89 mₑ. At the edge's own wavevector, the next band of its spin lies 0.23 eV lower. Among the states within 0.1 eV of the edge, that vertical distance falls to about 0.10 eV. The other spin's edge lies about 0.67 eV lower.", "The gap of these bands, 1.88 eV, is well under HSE06's, 3.43, so their edges may be other states than the real ones, or have other shapes.", "The remaining notes are on the crystal's structure and ground state.", "The magnetic order is undecided, since the lowest states are too close to rank with confidence."]}, "run_times": {"this_property": ["r²SCAN+rVV10 single point with band energies, 6 runs (42 atoms, 80 k-points, spin-polarised): from 37 s (bands at 2 k-points) to 2.0 min (bands at 320 k-points) on 16 vCPUs (AMD EPYC), summing to 8.6 min.", "BoltzTraP2, band interpolation and Boltzmann transport (42 atoms, 8 bands, 531 irreducible k-points): 4 s on 4 vCPUs (AMD EPYC).", "Together these used 2.3 vCPU-hours."]}}